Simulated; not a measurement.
{"formula": "SrAlOsO6", "space_group": "P312", "property": "magnetic ground state among collinear orders", "method": {"name": "r²SCAN", "program": "dft", "known_error": "On insulators without a U in our tests, it told rightly whether a magnet has a net moment or is an antiferromagnet in 124 of 135, missed measured ordered moments by 0.4 μB on average, and gave an order to 9 of 22 that really have none. Its competing phases and elements may have used any of our builds. Put on one zero, their energies agreed within 0.13 meV per atom in nine of ten, but about one magnetic run in fifty ended in another state."}, "notes": ["The moments are spins alone, and a site's is that within a sphere whose radius is about 0.4 of its atom's shortest bond. That holds only a third to three quarters of a 4d or 5d ion's spin.", "The values with spin–orbit coupling rest on a further run, with no atom moved and the spins started along c. All the others leave it out.", "The ground state's two gaps alone don't show whether spin–orbit coupling has inverted the bands.", "With spin–orbit coupling a gap in r²SCAN is usually too narrow, unless the bands are inverted, so it needn't be nearer the real one than the gap without.", "The magnetic orders were compared without spin–orbit coupling, which is strong on Os, and can change which is lowest."], "caution": "Some of these results are doubtful; see the notes after them.", "values": {"magnetic_order": "antiferromagnetic", "kind_of_order_is_decided_in_this_method": true, "net_moment_μB_per_formula_unit": 0.0, "site_moments_μB": {"Os": [0.4, -0.4], "O": [0.04, -0.04]}, "with_spin_orbit": {"sizes_of_spin_moments_μB": {"Os": 0.36}}, "without_it_on_the_same_k_points": {"sizes_of_spin_moments_μB": {"Os": 0.4}}, "list_of_orders": [{"order": "spins opposed in 1/3 of the Os–Os pairs at 5.04 Å and all at 5.35 Å", "energy_meV_per_magnetic_atom": -5.7}, {"order": "the ground state's order (spins opposed in 2/3 of the Os–Os pairs at 5.04 Å and all at 5.35 Å)", "energy_meV_per_magnetic_atom": -5.4}, {"order": "spins opposed in none of the Os–Os pairs at 5.04 Å and all at 5.35 Å", "energy_meV_per_magnetic_atom": -5.2}, {"order": "spins opposed in 2/3 of the Os–Os pairs at 5.04 Å and half at 5.35 Å", "energy_meV_per_magnetic_atom": -2.8}, {"order": "parallel spins", "energy_meV_per_magnetic_atom": 0}]}, "structure": {"cell": {"a": 5.046, "c": 5.339}, "sites": [["Sr", "1a", 0, 0, 0], ["Al", "1d", "1/3", "2/3", 0.5], ["Os", "1f", "2/3", "1/3", 0.5], ["O", "6l", 0.3903, 0.0015, 0.6981]], "relaxed_in": "r²SCAN", "starting_structure": "a calculated one from the Alexandria database"}, "ground_state": {"method": "r²SCAN", "program": "dft", "energy_above_hull_meV_per_atom": 20}, "notes_on_the_results": {"notes": ["By their coarse meshes of k-points, the list's energies can be several meV off.", "Spins are opposed in 2/3 of the Os–Os pairs at 5.05 Å and in all at 5.34 Å. The spins form alternating (101) layers, 3.4 Å apart.", "This is the lowest state found from seven collinear starts. The list's distances and energies, per Os, are from rougher runs with fewer k-points, on the structure relaxed from parallel spins. With the two compared states relaxed and with the full k-points, this state lies 5.9 meV per Os below parallel spins. The order that is lowest in the list has no final run to set against this one, so the pattern of the opposed spins is in doubt. The list leaves out further states, from +0.2 up.", "Without a U, the gap in r²SCAN of a compound with moments on an open d shell can be several times too narrow."]}}